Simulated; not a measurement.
{"formula": "As2S3", "space_group": "C2/m", "property": "band gap under pressure", "method": {"name": "r²SCAN+rVV10, from cells of slightly less and more volume with the shape and atoms relaxed, at 0 K", "program": "dft", "known_error": "In our tests of r²SCAN on nine mostly stiff crystals without moments, the gap's dE/d ln V was on average 1.0 eV from the measured one and its dE/dP 7 meV per GPa, though a soft crystal's error per GPa can be many times that."}, "notes": ["Its molecules, chains or layers are only weakly bound to one another, so the modulus, and any slope per GPa, is rough."], "caution": "Some of these results are doubtful; see the notes after them.", "values": {"gap_slope_with_pressure_meV_per_GPa": 16.5, "gap_slope_with_log_volume_eV": -0.3, "least_direct_gap_slope_with_log_volume_eV": 0.55, "hydrostatic_bulk_modulus_GPa": 18.4}, "measured": ["Measured on As2S3 (amorphous): bulk modulus 13 GPa.", "Measured on As2S3 (amorphous): bulk modulus 13 GPa (adiabatic).", "Measured on As2S3 (phase not stated): pressure slope of the gap -140 meV/GPa (300 to 400 K).", "Measured on As2S3 (amorphous): pressure slope of the gap -100 meV/GPa (optical absorption edge, melt-quenched glass).", "Measured on As2S3 (P21/c): pressure slope of the gap -140 meV/GPa (from the optical gap)."], "structure": {"cell": {"a": 13.394, "b": 3.557, "c": 9.2, "beta": 95.42}, "sites": [["As", "4i", 0.1124, 0, 0.4292], ["As", "4i", 0.2965, 0, 0.8665], ["S", "4i", 0.139, 0, 0.9547], ["S", "4i", 0.2621, 0, 0.3308], ["S", "4i", 0.468, 0, 0.7059]], "relaxed_in": "r²SCAN+rVV10", "starting_structure": "a calculated one from the Open Quantum Materials Database"}, "ground_state": {"method": "r²SCAN+rVV10", "program": "dft", "energy_above_hull_meV_per_atom": 61, "band_gap_eV": 0.96, "magnetic_order": "none"}, "notes_on_the_results": {"notes": ["With 2% less and more volume (steps of 0.02 in ln V), and the shape and atoms relaxed, the pressure changes by +0.41 and −0.32 GPa, which is a bulk modulus of 18.4 GPa. Each 1% of volume changes a by 0.71%, b by 0.01% and c by 0.28%, and the angles too.", "The r²SCAN+rVV10 gap changes by +5 meV when squeezed and by −7 meV when stretched, so dE/d ln V is −0.30 eV and dE/dP is 16.5 meV per GPa.", "The least direct gap changes by −9 meV when squeezed and by +13 meV when stretched, so its dE/d ln V is 0.55 eV and its dE/dP is −30.0 meV per GPa.", "A slope of under 1 eV in the volume is within the method's error, so even its sign is unsure.", "The remaining notes are on the crystal's structure and ground state.", "The crystal lies 61 meV per atom above another structure of this formula, a measured one (COD 9008211) in space group P2_1/c, whose strongest bonds, judged by their lengths, form layers.", "At its size, the gap in r²SCAN+rVV10 is typically 20 to 40% too narrow, by our tests, and can be under half the real one."]}, "run_times": {"this_property": ["r²SCAN+rVV10 relaxation in a fixed cell, 9 runs (10 atoms, 180 k-points): from 10 s (3 steps) to 26 s (7 steps) on 16 vCPUs (AMD EPYC), summing to 2.8 min.", "r²SCAN+rVV10 single point with band energies (10 atoms, 60 k-points, bands at 38 k-points): 12 s on 4 vCPUs (AMD EPYC).", "r²SCAN+rVV10 single point with band energies, 2 runs (10 atoms, 108 k-points, bands at 38 k-points): 7 to 8 s each on 16 vCPUs (AMD EPYC).", "Together these used 49 vCPU-minutes."]}}